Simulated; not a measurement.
{"formula": "Sr3LaMn2W2O12", "space_group": "P2_1", "property": "orbital make-up of the electronic states", "method": {"name": "r²SCAN+U (U = 1.7 eV on Mn and 3 eV on W), with Löwdin's projections of the states", "program": "our DFT code", "known_error": "In our tests on eleven compounds of Cr to Ni, VASP's U, which acts on other orbitals than our DFT code's, gave the d states 1 to 9 points more of the valence edge, in one made the lowest empty state another band's, and moved the d states' centre up by up to 0.4 eV and the anion's p down by up to 0.6 in the five where those were compared, while another choice of orbitals often changes a share by 10 to 60% of itself."}, "notes": ["Our DFT code projects the states on free atoms' orbitals, made orthogonal by Löwdin's method, and our own script averages over energy, so counts and shares are approximate.", "A shell's centre is the mean energy of the middle 80% of its filled states, over all its element's atoms, and its marks are the means around their 10% and 90% points. Its count includes its share of the bonds, so a formally empty shell has one too.", "What a shell has below the lowest energy that is counted, as in the 2s bands of N, O and F, is left out, so its count can be short.", "Energies are from the valence-band top, and states are counted down to −12 eV. A shell may have gaps between its marks, so its centre is a mean and needn't be a level. Weight in a distant band can pull a mark far out, and the centre too.", "The U lowers the filled states of the shell that it acts on and raises the empty ones, so these figures depend on its size.", "The shares of the highest filled and the lowest empty state are means over any states that are degenerate with them. Those within 0.3 eV can differ, since a flatter band nearby can outweigh that state.", "The rest of the states lies in shells that aren't named, such as most elements' outer s, or in no orbital, as between the atoms. Most metals' empty p shells aren't projected on, so their neighbours' counts and shares take in part of that weight.", "The empty d shell of Sr is projected on for the shares, and not for the counts.", "The d shells of Sr and La are wide enough to take in part of the neighbours' states, so their weight in the filled states can be too high.", "The f shell of La is empty in the free atom, so its count is mixed in from other states, and its weight in the filled states depends much on the projection.", "These states are calculated without spin–orbit coupling, which would split W 5d.", "The remaining notes are on the crystal's structure and ground state.", "The gap in r²SCAN+U may be too narrow, but a U on Mo or W can also open a gap in a crystal that is really a metal.", "The magnetic orders were compared without spin–orbit coupling, which is strong on W, and can change which is lowest.", "r²SCAN+U can choose the wrong magnetic order, or give one to a crystal that really has none."], "caution": "The crystal's structure or ground state is in some doubt; see the notes after the results.", "structure": {"cell": {"a": 5.693, "b": 5.766, "c": 15.946, "beta": 90.25}, "sites": [["Sr", "2a", 0.236, 0.0077, 0.0002], ["Sr", "2a", 0.2441, 1, 0.4992], ["Sr", "2a", 0.2599, 0.9344, 0.7549], ["La", "2a", 0.2578, 0.9287, 0.2428], ["Mn", "2a", 0.2477, 0.4647, 0.3744], ["Mn", "2a", 0.254, 0.4716, 0.8772], ["W", "2a", 0.2458, 0.4702, 0.124], ["W", "2a", 0.2494, 0.4671, 0.6243], ["O", "2a", -0.013, 0.264, 0.6065], ["O", "2a", 0.0322, 0.7669, 0.8899], ["O", "2a", 0.0464, 0.7537, 0.1088], ["O", "2a", 0.0547, 0.7335, 0.6039], ["O", "2a", 0.1694, 0.4844, 0.7407], ["O", "2a", 0.178, 0.4912, 0.2452], ["O", "2a", 0.3207, 0.4501, 0.5066], ["O", "2a", 0.3277, 0.4582, 0.01], ["O", "2a", 0.4439, 0.186, 0.15], ["O", "2a", 0.4548, 0.2055, 0.6457], ["O", "2a", 0.478, 0.1631, 0.3553], ["O", "2a", 0.4834, 0.1882, 0.8511]], "relaxed_in": "r²SCAN+U (U = 1.7 eV on Mn and 3 eV on W)", "starting_structure": "a calculated one from the Materials Project"}, "values": {"filled_shells": {"La 5d": {"electrons_per_atom": 1.1, "centre_eV": -5.17, "lower_mark_eV": -7.1, "upper_mark_eV": -3.3}, "La 4f": {"electrons_per_atom": 0.2, "centre_eV": -4.09, "lower_mark_eV": -6.3, "upper_mark_eV": -2.3}, "Mn 3d": {"electrons_per_atom": 5.2, "centre_eV": -3.59, "lower_mark_eV": -6.2, "upper_mark_eV": -1.4}, "W 5d": {"electrons_per_atom": 3.1, "centre_eV": -6.33, "lower_mark_eV": -7.5, "upper_mark_eV": -2.3}, "O 2p": {"electrons_per_atom": 5.1, "centre_eV": -4.73, "lower_mark_eV": -7.0, "upper_mark_eV": -2.9}}, "shares_within_0.3_eV_of_the_valence_band_top_percent": {"W 5d": 50, "O 2p": 41, "Sr 4d": 2, "La 5d": 2, "Mn 3d": 1, "La 4f": 1, "the rest": 3}, "shares_within_0.3_eV_of_the_conduction_band_bottom_percent": {"W 5d": 60, "O 2p": 20, "Mn 3d": 7, "Sr 4d": 5, "La 5d": 2, "La 4f": 1, "the rest": 5}, "shares_of_the_highest_filled_state_percent": {"W 5d": 50, "O 2p": 42, "La 4f": 2, "Mn 3d": 1, "Sr 4d": 1, "La 5d": 1, "the rest": 3}, "shares_of_the_lowest_empty_state_percent": {"W 5d": 60, "O 2p": 16, "Mn 3d": 11, "Sr 4d": 5, "La 5d": 2, "La 4f": 1, "the rest": 5}}, "ground_state": {"method": "r²SCAN+U", "program": "our DFT code", "energy_above_hull_meV_per_atom": 18, "magnetic_order": "antiferromagnetic"}, "notes_on_the_results": {"notes": ["The remaining notes are on the crystal's structure and ground state.", "Another structure of this formula, one from the Materials Project in space group P1, lies 6 meV per atom below the crystal.", "The lowest calculated mixture of competing phases rests on the fitted energy of W, with which that metal's compounds are usually off by 0.1 eV for each of its atoms, and seldom by over 0.3. Alloys and other metal-rich compounds of W are left out in r²SCAN+U, and one of them might lower the mixture.", "The electrons with a U may settle in several states, and this is the lowest that a search found in this cell."]}, "run_times": {"this_property": ["Our DFT code, r²SCAN+U single point with density of states, 2 runs (40 atoms, 75 k-points, 400-point k-mesh for the density of states, spin-polarised): 21 to 40 min each on 16 vCPUs (Intel Xeon).", "Of these, the runs added for the analysis of the shells (methods run: r²SCAN+U) used 5.7 vCPU-hours.", "Of these, the runs added for the analysis of the band edges (methods run: r²SCAN+U) used 11 vCPU-hours.", "A calculation may also rest on runs that weren't added for it."]}}